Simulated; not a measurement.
{"step": "PH3* → PH2* + H*", "face": "IrAl(110)", "about": "Part of a network of reactions for the thermal atomic layer deposition of IrAl on itself. The slab was cut from the crystal at rev-vdW-DF2's lattice (a = 3.006 Å), and is 6.5 Å thick, with its lowest 50% of atoms held and Al and Ir outermost. In rev-vdW-DF2 it had the lowest surface energy, by only 1 to 3%, of 8 endings of 5 low-index faces that aren't polar, each in its smallest cell, at chemical potentials midway between those of the film's equilibria with its two neighbouring solids. In rev-vdW-DF2's tests of this slab with Cl, CO and an adatom, a finer k-mesh than the energies' moved an energy of adsorption by up to 0.04 eV (2.2%), a wider cell (where the site was the same) by 0.02 eV (1.0%), and more held layers by 0.08 eV (4.1%), where the percentages are of those energies' mean size.", "method": "Plane-wave PAW DFT in our DFT code. rev-vdW-DF2 made the structures and vibrations, from starts that learned potentials proposed, and r²SCAN+rVV10, optB88-vdW and RPBE are single points on those structures. optB88-vdW is close kin to rev-vdW-DF2, so their agreement shows little, and RPBE has no dispersion, so it binds large fragments too weakly. A star marks what is adsorbed. Each fragment is alone in its cell on a clean face, where a film that grows is crowded and rough. Energies are electronic, with no zero-point energy unless they say so. The slab is Al32Ir32, with its lowest 32 atoms held, in a cell of 1.02 nm² by 22.5 Å, with a dipole correction. Its k-mesh is 2×2 shifted for structures and 3×3 for energies, which are extrapolated from a Gaussian smearing of 0.2 eV. Each energy had a search for lower electronic states. rev-vdW-DF2's also tested for a magnet, and the other methods have spin only where it found one. Wavenumbers are with the slab held still, so by the reduced mass the stretch of a bond to one of its atoms is too low, by up to about half where that atom is much the lighter. Reactants and products are each at their lowest found, and apart, from runs that aren't among those timed here. Free molecules and solids were relaxed in rev-vdW-DF2 too, in cells and meshes of their own, and each method has one cutoff for them and the slab. Atoms count as bonded within 1.22 times the sum of their covalent radii plus 0.1 Å, and hollows of different stacking aren't told apart.", "search": "The learned potential PET-MAD began 18 scans and 40 guesses with the bonds half made, and refined the lowest, which it also tried at 24 other places. Another learned potential climbed from 32 copies of the lowest tops. DFT tried 1 of the lowest paths, and a lower one may exist. Moves between sites and conformers are taken to be faster than the step. One calculator jumped between all these structures, which is the likely cause of any warning on its trajectory's energy.", "known_errors": ["Against 15 barriers of small molecules on Ru, Rh, Ir and NiAl, derived from measurements (three are those of functionals that match molecular beams, one of them RPBE), the mean absolute error was 0.41 eV (46% of the mean size) in rev-vdW-DF2, 0.50 (55%) in r²SCAN+rVV10, 0.35 (39%) in optB88-vdW and 0.16 (18%) in RPBE. On average rev-vdW-DF2 put the 7 from the gas 0.56 eV (77%) too low, the 5 splittings on the surface 0.29 eV (31%) too low and the 3 recombinations 0.28 eV (22%) too high. In rev-vdW-DF2, 29 differences between them of over 0.2 eV (0.87 on average) were 58% off, and 86% had the right sign. So rev-vdW-DF2 missed our pass mark (0.2 eV and 25%, with differences under 50% off and 85% right in sign). RPBE met it. Trends between faces are barely tested. No measured case had a halogen, a precursor or a large ligand, or was on Mo or a silicide.", "A random 162 steps were searched again on PET-MAD alone, about three times as hard and from another seed. In rev-vdW-DF2 its top was over 0.1 eV lower (about 14% of a typical barrier) in 24, and that much higher in 11. Only 10 of the lower ones were converged saddles that lead to the products, and those were at most 0.5 eV lower.", "As a test of the program alone, VASP made r²SCAN+rVV10 single points on the same structures for 1099 steps of smaller fragments without spin. Its barriers differed from our DFT code's by a mean 0.004 eV (0.6% of their mean size), and by at most 0.03."], "outcome": "The top is a saddle that was converged on DFT's forces, with a negative curvature along its mode. DFT relaxations from its two sides gave the structures before and after it. Those could stop at 0.05 eV/Å, so either may be a shelf and no true minimum.", "top_above_the_reactants_eV": {"rev-vdW-DF2": 0.34, "r²SCAN+rVV10": 0.31, "optB88-vdW": 0.41, "RPBE": 0.41, "range": "0.10 eV, 27% of their mean size (0.10 eV without RPBE)"}, "top_above_the_free_molecule_eV": {"rev-vdW-DF2": -1.45, "r²SCAN+rVV10": -1.77, "optB88-vdW": -1.32, "RPBE": -0.89, "range": "0.88 eV, 65% of their mean size (0.45 eV without RPBE)", "signs": "agree"}, "reaction_energy_eV": {"rev-vdW-DF2": -0.8, "r²SCAN+rVV10": -0.93, "optB88-vdW": -0.69, "RPBE": -0.73, "range": "0.24 eV, 30% of their mean size (0.24 eV without RPBE)", "signs": "agree"}, "rates": {"about": "By transition-state theory, at kT/h over the highest in free energy of the top and the two sides, with no tunnelling, diffusion or count of equivalent paths. Where two fragments meet, a constant is per site, and is to be multiplied by both coverages. The adsorbate's atoms vibrate harmonically on a rigid slab, with imaginary modes and those under 50 cm⁻¹ raised to that, which understates the entropy of what is loosely bound.", "°C": [200, 300, 400], "forward": {"rev-vdW-DF2_zero_point_change_to_the_top_eV": -0.06, "rev-vdW-DF2_prefactor_over_the_top_at_300_°C_per_s": "7.4e+11", "log10_rate_constant_per_s": {"rev-vdW-DF2": [8.9, 9.4, 9.8], "r²SCAN+rVV10": [9.2, 9.7, 10.0], "optB88-vdW": [8.2, 8.8, 9.3], "RPBE": [8.1, 8.8, 9.3], "range": [1.1, 0.9, 0.7], "range_without_RPBE": [1.0, 0.9, 0.7]}}, "backward": {"rev-vdW-DF2_zero_point_change_to_the_top_eV": 0.01, "rev-vdW-DF2_prefactor_over_the_top_at_300_°C_per_s": "2.7e+12", "log10_rate_constant_per_s": {"rev-vdW-DF2": [0.1, 2.3, 3.8], "r²SCAN+rVV10": [-1.0, 1.4, 3.0], "optB88-vdW": [0.6, 2.7, 4.1], "RPBE": [0.1, 2.3, 3.8], "range": [1.6, 1.3, 1.1], "range_without_RPBE": [1.6, 1.3, 1.1]}}, "from_the_gas": {"about": "Of an ideal gas that is trapped at every collision, and then either leaves or takes this step, on 15 sites a nm².", "collisions_per_site_and_s_at_10_Pa": [14000.0, 13000.0, 12000.0], "log10_chance_per_collision": {"rev-vdW-DF2": [0.0, 0.0, 0.0], "r²SCAN+rVV10": [0.0, 0.0, 0.0], "optB88-vdW": [0.0, 0.0, 0.0], "RPBE": [0.0, 0.0, 0.0], "range": [0.0, 0.0, 0.0], "range_without_RPBE": [0.0, 0.0, 0.0]}}}, "in_rev-vdW-DF2": {"apart": {"PH3*": "P to 1 Ir", "H*": "H to 1 Ir", "PH2*": "P to 2 Al and 2 Ir"}, "along_the_path": {"before": {"eV_against_the_top_on_the_structures_mesh": -0.4, "parting_P1–H4_Å": 1.42, "bonded": "P to 1 Ir"}, "top": {"eV_against_the_top_on_the_structures_mesh": 0.0, "parting_P1–H4_Å": 1.5, "bonded": "P to 2 Ir"}, "after": {"eV_against_the_top_on_the_structures_mesh": -0.77, "parting_P1–H4_Å": 3.22, "bonded": "P to 2 Al and 2 Ir; H to 2 Ir"}}, "at_the_top": {"bonds_to_the_slab_Å": {"P1–Ir(s)": [2.25, 2.87]}, "own_bonds_Å": {"P1–H2": 1.43, "P1–H3": 1.43, "P1–H4": 1.5}, "bader_charge_e": 0.16, "bader_charges_e": {"P1": 1.37, "H2": -0.44, "H3": -0.44, "H4": -0.33}, "work_function_eV": {"clean": 5.22, "with_it": 4.57}, "d_band_centre_of_the_bonded_atoms_when_clean_eV": -1.69, "largest_move_of_a_slab_atom_Å": 0.18, "wavenumbers_cm-1": "147i 105 269 313 440 561 931 953 1065 1738 2285 2295", "structure_Å": "P1 0.00 0.00 1.93; H2 -0.83 0.71 2.85; H3 0.95 -0.55 2.85; H4 -0.86 -1.22 1.84; Ir(s) -1.12 -1.59 -0.18; Ir(s) 0.57 0.80 -0.10"}}, "notes": ["No barrier was sought between the gas and its adsorbed state."], "run_times": ["a search for a fragment's poses with the learned potential PET-MAD (68 atoms): 119 s on 16 vCPUs (Intel Xeon).", "a search for a step's saddles with the learned potential PET-MAD (68 atoms): 851 s on 16 vCPUs (Intel Xeon).", "rev-vdW-DF2 search for a saddle and its ends in our DFT code, with the learned potential PET-MAD choosing the steps (68 atoms): 240 s on 16 vCPUs (AMD EPYC).", "rev-vdW-DF2 relaxation of a slab in our DFT code (64 atoms): 18 s on 16 vCPUs (AMD EPYC).", "rev-vdW-DF2 single point on a slab in our DFT code, with a search for lower electronic states, 3 runs (64 to 68 atoms): 18 to 230 s each on 16 vCPUs (AMD EPYC).", "r²SCAN+rVV10 single point on a slab in our DFT code, with a search for lower electronic states, 2 runs (64 to 68 atoms): 67 to 162 s each on 16 vCPUs (AMD EPYC).", "optB88-vdW single point on a slab in our DFT code, with a search for lower electronic states, 2 runs (64 to 68 atoms): 24 to 29 s each on 16 vCPUs (AMD EPYC).", "RPBE single point on a slab in our DFT code, with a search for lower electronic states, 2 runs (64 to 68 atoms): 18 to 33 s each on 16 vCPUs (AMD EPYC).", "searches for saddles and their ends with a learned potential, and not DFT (68 atoms): 5 s on one shared H100.", "rev-vdW-DF2 force constants of an adsorbate by finite differences in our DFT code (68 atoms): 534 s on 16 vCPUs (Intel Xeon)."]}